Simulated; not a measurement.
{"formula": "Bi2MoSbO8", "space_group": "Cmmm", "property": "Mössbauer parameters", "of": {"nucleus": "121Sb"}, "method": {"name": "r²SCAN", "program": "dft", "known_error": "In our tests its isomer shifts missed 16 measured ones by 0.5 mm/s on average, and its quadrupole couplings missed 83 measured ones of various elements, three of them Sb's, by 10% in the median."}, "notes": ["The parameters are for atoms at rest. Velocities are for the γ ray of 37.13 keV. They are calculated without the U, on the structure and in the magnetic order that r²SCAN+U gave. The coupling is eQVzz, for the ground level's tabulated quadrupole moment Q of −543 mb (Stone, IAEA, INDC(NDS)-0833, 2021).", "The hyperfine field rests on the calculated magnetic order, leaves out its orbital and dipolar parts, and isn't given as a value. At Sb in Pd₂MnSb it was 15% too large (Phys. Rev. C 13, OSTI 7362589).", "The isomer shift is against InSb, from the density at the nucleus by a straight line that is fitted to the measured shifts of 16 sites. In our tests that line put InSb itself at +0.47 mm/s, and not at zero. How well it ranks similar crystals hasn't been tested.", "Spin–orbit coupling is left out, which can move the gradients at and beside Bi and Sb. In our tests it moved some heavy elements' by next to nothing, and Bi's in Bi₂Se₃ by over half.", "The gradients are those of the magnetic state, whose order, uneven filling of the orbitals or slight distortion can give a site a gradient or an asymmetry that the structure's symmetry forbids.", "The remaining notes are on the crystal's structure and ground state.", "The gap in r²SCAN+U may be too narrow, but a U on Mo or W can also open a gap in a crystal that is really a metal.", "r²SCAN+U can choose the wrong magnetic order, or give one to a crystal that really has none.", "A U can give moments to a compound with one d electron that really has none, as it does the metal SrVO₃, and VO₂, whose ions really pair."], "caution": "The crystal's structure or ground state is in some doubt; see the notes after the results.", "structure": {"cell": {"a": 7.128, "b": 7.236, "c": 6.557}, "sites": [["Bi", "4k", 0, 0, 0.2512], ["Mo", "2b", 0.5, 0, 0], ["Sb", "2c", 0.5, 0, 0.5], ["O", "4g", 0.2423, 0, 0], ["O", "4h", 0.2184, 0, 0.5], ["O", "8n", 0, 0.3266, 0.2569]], "relaxed_in": "r²SCAN+U (U = 2.7 eV on Mo)", "starting_structure": "a calculated one from the Alexandria database"}, "values": {"sites": {"Sb": {"isomer_shift_mm_per_s": 6.58, "quadrupole_coupling_mm_per_s": -3.39, "Vzz_1e21_V_per_m2": 7.74, "asymmetry": 0.76, "Vzz_axis": "along b", "contact_hyperfine_field_T": null}}}, "ground_state": {"method": "r²SCAN+U", "program": "dft", "energy_above_hull_meV_per_atom": 143, "magnetic_order": "antiferromagnetic"}, "notes_on_the_results": {"notes": ["At Sb the calculation gives a contact hyperfine field of zero.", "By Löwdin's projections, Sb's valence shell holds 1.07 s and 1.75 p electrons, of which the p orbital along the axis of Vzz holds 0.57 electrons, and the two across it 0.59 each on average. These counts move charge from anions to cations, so they compare only between sites with like neighbours, and to about 0.03 electron. In our tests an imbalance of under 0.2 electron followed the gradient poorly. In a few test crystals an s electron was worth about −19 mm/s of shift, and a p electron +1.", "The remaining notes are on the crystal's structure and ground state.", "The electrons with a U may settle in several states, and this is the lowest that a search found in this cell."]}, "run_times": {"this_property": ["r²SCAN single point (24 atoms, 32 k-points, spin-polarised): 46 s on 4 vCPUs (AMD EPYC).", "r²SCAN single point, 2 runs (24 atoms, 135 k-points, spin-polarised): 36 to 41 s each on 16 vCPUs (AMD EPYC).", "r²SCAN single point with electric field gradients (24 atoms, 135 k-points, spin-polarised): 36 s on 16 vCPUs (AMD EPYC).", "Together these used 33 vCPU-minutes."]}}